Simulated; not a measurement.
{"formula": "Ca11Si4O18S", "space_group": "I4/mmm", "property": "Raman spectrum", "method": {"name": "harmonic modes at Γ, from force constants, Born charges and Raman tensors by perturbation theory in r²SCAN, with Placzek's formula for a powder's areas at 532 nm and 300 K, off resonance", "program": "The DFT code, with our own scripts for the modes, their symmetries and their areas", "known_error": "In our tests on 40 insulators, half of 110 measured Raman lines were met within 1.4%, and nine in ten within 7%; none of those crystals had an imaginary mode at Γ."}, "notes": ["Strongest means of largest area. Widths aren't calculated, and a narrow line may stand taller.", "A mode whose frequency is imaginary or zero has no Raman strength.", "Only a few kinds of bond are examined in naming a mode's motion, so it may also stretch others.", "A negative frequency is an imaginary one.", "The remaining notes are on the crystal's structure and ground state.", "A measured crystal that otherwise matches it is reported with a distortion to a lower symmetry, which the calculated one lacks.", "The gap in r²SCAN is typically 20 to 30% too narrow, by our tests."], "caution": "Some of these results are doubtful; see the notes after them.", "structure": {"cell": {"a": 10.425, "c": 8.829}, "sites": [["Ca", "2a", 0, 0, 0], ["Ca", "4c", 0, 0.5, 0], ["Ca", "16n", 0, 0.2492, 0.3011], ["Si", "8h", 0.2107, 0.2107, 0], ["O", "4d", 0, 0.5, 0.25], ["O", "16l", 0.1813, 0.3642, 0], ["O", "16m", 0.1446, 0.1446, 0.149], ["S", "2b", 0, 0, 0.5]], "relaxed_in": "r²SCAN", "starting_structure": "a measured one from the Crystallography Open Database"}, "values": {"lines_allowed_by_symmetry": 30, "strongest_line_cm-1": null, "strongest_line_percent_of_area": null, "strongest_line_efficiency_1e-9_per_cm_per_sr": null, "total_efficiency_1e-9_per_cm_per_sr": null, "lines": [{"frequency_cm-1": -62, "symmetry": "Eg", "area_percent_of_strongest": null, "kinetic_energy_and_motion": "O 51%, Ca 46%"}, {"frequency_cm-1": 61, "symmetry": "B1g", "area_percent_of_strongest": null, "kinetic_energy_and_motion": "Ca 100%"}, {"frequency_cm-1": 88, "symmetry": "Eg", "area_percent_of_strongest": null, "kinetic_energy_and_motion": "Ca 70%, O 27%"}, {"frequency_cm-1": 167, "symmetry": "Eg", "area_percent_of_strongest": null, "kinetic_energy_and_motion": "O 50%, Ca 41%"}, {"frequency_cm-1": 171, "symmetry": "B2g", "area_percent_of_strongest": null, "kinetic_energy_and_motion": "O 72%, Si 27%; shifts SiO₄ groups"}, {"frequency_cm-1": 195, "symmetry": "B1g", "area_percent_of_strongest": null, "kinetic_energy_and_motion": "Ca 50%, O 43%"}, {"frequency_cm-1": 196, "symmetry": "Eg", "area_percent_of_strongest": null, "kinetic_energy_and_motion": "O 68%, Ca 30%"}, {"frequency_cm-1": 203, "symmetry": "A1g", "area_percent_of_strongest": null, "kinetic_energy_and_motion": "Ca 95%"}, {"frequency_cm-1": 234, "symmetry": "A1g", "area_percent_of_strongest": null, "kinetic_energy_and_motion": "O 50%, Si 32%, Ca 18%; shifts SiO₄ groups"}, {"frequency_cm-1": 259, "symmetry": "B1g", "area_percent_of_strongest": null, "kinetic_energy_and_motion": "O 76%, Si 20%"}, {"frequency_cm-1": 259, "symmetry": "Eg", "area_percent_of_strongest": null, "kinetic_energy_and_motion": "Ca 50%, O 46%"}, {"frequency_cm-1": 281, "symmetry": "Eg", "area_percent_of_strongest": null, "kinetic_energy_and_motion": "O 47%, Ca 41%"}, {"frequency_cm-1": 291, "symmetry": "A1g", "area_percent_of_strongest": null, "kinetic_energy_and_motion": "Ca 71%, O 26%"}, {"frequency_cm-1": 293, "symmetry": "B2g", "area_percent_of_strongest": null, "kinetic_energy_and_motion": "Ca 92%"}, {"frequency_cm-1": 314, "symmetry": "Eg", "area_percent_of_strongest": null, "kinetic_energy_and_motion": "O 82%; turns SiO₄ groups"}, {"frequency_cm-1": 353, "symmetry": "B1g", "area_percent_of_strongest": null, "kinetic_energy_and_motion": "Ca 44%, O 43%"}, {"frequency_cm-1": 373, "symmetry": "B2g", "area_percent_of_strongest": null, "kinetic_energy_and_motion": "O 94%; bends SiO₄ groups"}, {"frequency_cm-1": 428, "symmetry": "A1g", "area_percent_of_strongest": null, "kinetic_energy_and_motion": "O 88%; bends SiO₄ groups"}, {"frequency_cm-1": 433, "symmetry": "Eg", "area_percent_of_strongest": null, "kinetic_energy_and_motion": "O 95%; bends SiO₄ groups"}, {"frequency_cm-1": 508, "symmetry": "B2g", "area_percent_of_strongest": null, "kinetic_energy_and_motion": "O 71%, Si 29%; bends SiO₄ groups"}, {"frequency_cm-1": 530, "symmetry": "Eg", "area_percent_of_strongest": null, "kinetic_energy_and_motion": "O 80%, Si 16%; bends SiO₄ groups"}, {"frequency_cm-1": 551, "symmetry": "B1g", "area_percent_of_strongest": null, "kinetic_energy_and_motion": "O 80%, Si 19%; bends SiO₄ groups"}, {"frequency_cm-1": 555, "symmetry": "A1g", "area_percent_of_strongest": null, "kinetic_energy_and_motion": "O 75%, Si 21%; bends SiO₄ groups"}, {"frequency_cm-1": 582, "symmetry": "B1g", "area_percent_of_strongest": null, "kinetic_energy_and_motion": "O 97%"}, {"frequency_cm-1": 852, "symmetry": "B2g", "area_percent_of_strongest": null, "kinetic_energy_and_motion": "O 97%; stretches Si–O symmetrically"}, {"frequency_cm-1": 859, "symmetry": "A1g", "area_percent_of_strongest": null, "kinetic_energy_and_motion": "O 97%; stretches Si–O symmetrically"}, {"frequency_cm-1": 897, "symmetry": "B2g", "area_percent_of_strongest": null, "kinetic_energy_and_motion": "O 58%, Si 42%; stretches Si–O antisymmetrically"}, {"frequency_cm-1": 904, "symmetry": "Eg", "area_percent_of_strongest": null, "kinetic_energy_and_motion": "O 55%, Si 45%; stretches Si–O antisymmetrically"}, {"frequency_cm-1": 939, "symmetry": "A1g", "area_percent_of_strongest": null, "kinetic_energy_and_motion": "O 61%, Si 39%; stretches Si–O antisymmetrically"}, {"frequency_cm-1": 969, "symmetry": "B1g", "area_percent_of_strongest": null, "kinetic_energy_and_motion": "O 60%, Si 40%; stretches Si–O antisymmetrically"}], "optical_modes_by_where_symmetry_allows_them": {"Raman": "7A1g + 7B1g + 6B2g + 10Eg", "infrared": "9A2u + 16Eu", "neither Raman nor infrared": "3A1u + 5A2g + 5B1u + 5B2u"}, "mean_electronic_permittivity": 3.13}, "ground_state": {"method": "r²SCAN", "program": "dft", "energy_above_hull_meV_per_atom": 21, "magnetic_order": "none"}, "notes_on_the_results": {"notes": ["By the unsettled areas, the line of largest area above 50 cm⁻¹, at 859 cm⁻¹ and of symmetry A1g, has an efficiency of 28.6 × 10⁻⁹ per cm and steradian, and 33% of the area of all the lines above 50 cm⁻¹. Together, they have 87.9 × 10⁻⁹ per cm and steradian.", "No strongest line or area counts as a value, since the structure is unstable as calculated.", "In the vibration at 859 cm⁻¹, with the largest move of an atom taken as 0.1 Å, the first-order changes of length include +0.05 to +0.11 Å for Si–O (1.63 to 1.64 Å long) and −0.06 to 0.00 Å for Ca–O (2.21 to 2.51 Å long, and changing most at 2.29).", "For the three strongest lines by the unsettled areas, the sites with at least 15% of the kinetic energy are: O3 (67%) and O2 (30%) in the A1g line at 859 cm⁻¹; Ca3 (70%) and O2 (16%) in the Eg line at 88 cm⁻¹; Ca3 (95%) in the A1g line at 203 cm⁻¹. An element's sites are numbered in the structure's order.", "An imaginary frequency means that in r²SCAN the crystal would distort along that vibration. Moving the atoms along the vibration at 62i cm⁻¹ would lower the space group to C2/m, or further, depending on how its components are combined.", "The polar mode at 48 cm⁻¹ is so soft that a small error in the forces would move it far.", "Its harmonic spectrum, by frozen waves, has a mode of 62i cm⁻¹ at Γ, so the crystal may distort at 0 K, and all of this is for the undistorted structure.", "The remaining notes are on the crystal's structure and ground state.", "The crystal's relaxation began in space group I-4m2 with 34 atoms in the primitive cell, and ended within 0.03 Å of the higher symmetry of space group I4/mmm."]}, "run_times": {"this_property": ["r²SCAN DFPT Γ-point phonons, permittivity and Born charges with their ground state (34 atoms, 3×3×3 k-mesh, further k-points of its own for the field's response): 97 s on 16 vCPUs (AMD EPYC).", "r²SCAN DFPT Raman tensors and χ⁽²⁾ with their ground state (34 atoms, 2×2×2 k-mesh, 3×3×3 k-mesh for the density and further k-points of its own for the field's response): 1.7 min on 16 vCPUs (AMD EPYC).", "Together these used 54 vCPU-minutes."]}}